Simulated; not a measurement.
{"step": "CH2C(O)O* → CHC(O)O* + H*", "face": "Rh(100)", "about": "Part of a network of reactions for the thermal atomic layer deposition of Rh on itself. The slab was cut from the crystal at rev-vdW-DF2's lattice (a = 3.811 Å), and is 7.6 Å thick, with its lowest 60% of atoms held. In rev-vdW-DF2 its surface energy is 14% above that of the lowest face that was tried, (111). In rev-vdW-DF2's tests of this slab with Cl, CO and an adatom, a finer k-mesh than the energies' moved an energy of adsorption by up to 0.01 eV (0.6%), a wider cell (where the site was the same) by 0.007 eV (0.4%), and more held layers by 0.02 eV (1.1%), where the percentages are of those energies' mean size.", "method": "Plane-wave PAW DFT in our DFT code. rev-vdW-DF2 made the structures and vibrations, from starts that learned potentials proposed, and r²SCAN+rVV10, optB88-vdW and RPBE are single points on those structures. optB88-vdW is close kin to rev-vdW-DF2, so their agreement shows little, and RPBE has no dispersion, so it binds large fragments too weakly. A star marks what is adsorbed. Each fragment is alone in its cell on a clean face, where a film that grows is crowded and rough. Energies are electronic, with no zero-point energy unless they say so. The slab is Rh80, with its lowest 48 atoms held, in a cell of 1.16 nm² by 25 Å, with a dipole correction. Its k-mesh is 2×2 shifted for structures and 3×3 for energies, which are extrapolated from a Gaussian smearing of 0.2 eV. Each energy had a search for lower electronic states. rev-vdW-DF2's also tested for a magnet, and the other methods have spin only where it found one. Wavenumbers are with the slab held still, so by the reduced mass the stretch of a bond to one of its atoms is too low, by up to about half where that atom is much the lighter. Reactants and products are each at their lowest found, and apart, from runs that aren't among those timed here. Atoms count as bonded within 1.22 times the sum of their covalent radii plus 0.1 Å, and hollows of different stacking aren't told apart.", "search": "The learned potential PET-MAD began 18 scans and 40 guesses with the bonds half made, and refined the lowest, which it also tried at 24 other places. Another learned potential climbed from 32 copies of the lowest tops. DFT tried 2 of the lowest paths, and a lower one may exist. Moves between sites and conformers are taken to be faster than the step. One calculator jumped between all these structures, which is the likely cause of any warning on its trajectory's energy.", "known_errors": ["Against 15 barriers of small molecules on Ru, Rh, Ir and NiAl, derived from measurements (three are those of functionals that match molecular beams, one of them RPBE), the mean absolute error was 0.41 eV (46% of the mean size) in rev-vdW-DF2, 0.50 (55%) in r²SCAN+rVV10, 0.35 (39%) in optB88-vdW and 0.16 (18%) in RPBE. On average rev-vdW-DF2 put the 7 from the gas 0.56 eV (77%) too low, the 5 splittings on the surface 0.29 eV (31%) too low and the 3 recombinations 0.28 eV (22%) too high. In rev-vdW-DF2, 29 differences between them of over 0.2 eV (0.87 on average) were 58% off, and 86% had the right sign. So rev-vdW-DF2 missed our pass mark (0.2 eV and 25%, with differences under 50% off and 85% right in sign). RPBE met it. Trends between faces are barely tested. No measured case had a halogen, a precursor or a large ligand, or was on Mo or a silicide.", "A random 162 steps were searched again on PET-MAD alone, about three times as hard and from another seed. In rev-vdW-DF2 its top was over 0.1 eV lower (about 14% of a typical barrier) in 24, and that much higher in 11. Only 10 of the lower ones were converged saddles that lead to the products, and those were at most 0.5 eV lower.", "As a test of the program alone, VASP made r²SCAN+rVV10 single points on the same structures for 1099 steps of smaller fragments without spin. Its barriers differed from our DFT code's by a mean 0.004 eV (0.6% of their mean size), and by at most 0.03."], "outcome": "The top is a saddle that was converged on DFT's forces, with a negative curvature along its mode. DFT relaxations from its two sides gave the structures before and after it. Those could stop at 0.05 eV/Å, so either may be a shelf and no true minimum.", "top_above_the_reactants_eV": {"rev-vdW-DF2": 0.77, "r²SCAN+rVV10": 0.85, "optB88-vdW": 0.83, "RPBE": 0.65, "range": "0.20 eV, 26% of their mean size (0.08 eV without RPBE)"}, "reaction_energy_eV": {"rev-vdW-DF2": 0.18, "r²SCAN+rVV10": 0.21, "optB88-vdW": 0.22, "RPBE": 0.07, "range": "0.15 eV, 88% of their mean size (0.04 eV without RPBE)", "signs": "agree"}, "rates": {"about": "By transition-state theory, at kT/h over the highest in free energy of the top and the two sides, with no tunnelling, diffusion or count of equivalent paths. Where two fragments meet, a constant is per site, and is to be multiplied by both coverages. The adsorbate's atoms vibrate harmonically on a rigid slab, with imaginary modes and those under 50 cm⁻¹ raised to that, which understates the entropy of what is loosely bound.", "°C": [200, 300, 400], "forward": {"rev-vdW-DF2_zero_point_change_to_the_top_eV": -0.15, "rev-vdW-DF2_prefactor_over_the_top_at_300_°C_per_s": "2.5e+13", "log10_rate_constant_per_s": {"rev-vdW-DF2": [6.8, 8.0, 8.9], "r²SCAN+rVV10": [5.9, 7.3, 8.2], "optB88-vdW": [6.2, 7.5, 8.4], "RPBE": [8.1, 9.1, 9.8], "range": [2.2, 1.8, 1.6], "range_without_RPBE": [0.9, 0.7, 0.7]}}, "backward": {"rev-vdW-DF2_zero_point_change_to_the_top_eV": 0.0, "rev-vdW-DF2_prefactor_over_the_top_at_300_°C_per_s": "7.1e+12", "log10_rate_constant_per_s": {"rev-vdW-DF2": [6.5, 7.6, 8.4], "r²SCAN+rVV10": [6.0, 7.3, 8.1], "optB88-vdW": [6.4, 7.6, 8.4], "RPBE": [6.7, 7.8, 8.6], "range": [0.7, 0.5, 0.5], "range_without_RPBE": [0.5, 0.3, 0.3]}}}, "in_rev-vdW-DF2": {"apart": {"CH2C(O)O*": "C to 1 Rh; O to 1 Rh; O to 2 Rh", "CHC(O)O*": "C to 2 Rh; O to 2 Rh", "H*": "H to 2 Rh"}, "along_the_path": {"before": {"eV_against_the_top_on_the_structures_mesh": -0.24, "parting_C1–H2_Å": 1.17, "bonded": "C to 2 Rh; H to 1 Rh; O to 2 Rh"}, "top": {"eV_against_the_top_on_the_structures_mesh": 0.0, "parting_C1–H2_Å": 1.59, "bonded": "C to 2 Rh; H to 1 Rh; O to 2 Rh"}, "after": {"eV_against_the_top_on_the_structures_mesh": -0.59, "parting_C1–H2_Å": 2.81, "bonded": "C to 2 Rh; H to 2 Rh; O to 2 Rh"}}, "at_the_top": {"bonds_to_the_slab_Å": {"C1–Rh(s)": [2.07, 2.1], "H2–Rh(s)": [1.61], "O5–Rh(s)": [2.09, 2.1]}, "own_bonds_Å": {"C1–H3": 1.1, "C1–C4": 1.5, "C4–O5": 1.39, "C4–O6": 1.21}, "bader_charge_e": -0.71, "bader_charges_e": {"C1": -0.23, "H2": 0.02, "H3": 0.07, "C4": 1.46, "O5": -0.97, "O6": -1.07}, "work_function_eV": {"clean": 5.37, "with_it": 5.86}, "d_band_centre_of_the_bonded_atoms_when_clean_eV": -1.69, "largest_move_of_a_slab_atom_Å": 0.15, "wavenumbers_cm-1": "786i 58 125 247 284 312 334 408 603 647 714 804 944 1026 1142 1682 1880 2988", "structure_Å": "C1 0.00 0.00 1.67; H2 1.58 -0.13 1.74; H3 -0.15 -0.83 2.37; C4 -0.22 1.31 2.36; O5 0.03 2.45 1.61; O6 -0.61 1.41 3.50; Rh(s) -1.30 -0.17 0.06; Rh(s) 1.43 -0.18 0.13; Rh(s) -1.39 2.56 0.06; Rh(s) 1.43 2.55 0.06"}}, "run_times": ["a search for a fragment's poses with the learned potential PET-MAD (86 atoms): 468 s on 16 vCPUs (AMD EPYC).", "a search for a step's saddles with the learned potential PET-MAD (86 atoms): 1,264 s on 16 vCPUs (Intel Xeon).", "rev-vdW-DF2 search for a saddle and its ends in our DFT code, with the learned potential PET-MAD choosing the steps (86 atoms): 719 s on 16 vCPUs (AMD EPYC).", "rev-vdW-DF2 relaxation of a slab in our DFT code (80 atoms): 67 s on 16 vCPUs (Intel Xeon).", "rev-vdW-DF2 single point on a slab in our DFT code, with a search for lower electronic states, 3 runs (80 to 86 atoms): 36 to 634 s each on 16 vCPUs (AMD EPYC, Intel Xeon).", "r²SCAN+rVV10 single point on a slab in our DFT code, with a search for lower electronic states, 2 runs (80 to 86 atoms): 157 to 536 s each on 16 vCPUs (AMD EPYC, Intel Xeon).", "optB88-vdW single point on a slab in our DFT code, with a search for lower electronic states, 2 runs (80 to 86 atoms): 129 to 150 s each on 16 vCPUs (Intel Xeon).", "RPBE single point on a slab in our DFT code, with a search for lower electronic states, 2 runs (80 to 86 atoms): 48 to 153 s each on 16 vCPUs (AMD EPYC, Intel Xeon).", "searches for saddles and their ends with a learned potential, and not DFT (86 atoms): 23 s on one shared H100.", "rev-vdW-DF2 force constants of an adsorbate by finite differences in our DFT code (86 atoms): 1,869 s on 16 vCPUs (Intel Xeon)."]}